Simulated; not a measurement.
{"title": "Selective deposition: MoO₂(acac)₂ [bis(acetylacetonato)dioxomolybdenum] on a layer of the inhibitor AcOH [acetic acid] on bare Mo(110)", "layer": {"each_molecule_binds_by": "AcOH → C₂H₃O* + O* + ½ H₂", "molecules_in_the_full_cell": 6, "molecules_per_nm2": 3.9, "note": "The layer is taken as given here, whether or not it would form and last at a process's temperature."}, "notation": "A star marks what is bound to the surface, and an inhibitor's group is written as its formula in square brackets.", "series": [{"series": "Selective deposition: MoO₂(acac)₂ [bis(acetylacetonato)dioxomolybdenum] on a layer of AcOH [acetic acid] on each surface", "what_changes": "the surface"}, {"series": "Selective deposition: each precursor on a layer of AcOH [acetic acid] on bare Mo(110)", "what_changes": "the precursor"}, {"series": "Selective deposition: MoO₂(acac)₂ [bis(acetylacetonato)dioxomolybdenum] on a layer of each inhibitor on bare Mo(110)", "what_changes": "the inhibitor"}], "method": {"slab": "The slab was cut from the bulk crystal, with 4 atomic layers. The lowest 2 are held at the bulk's places. Its pattern was then repeated in a wider cell. Learned potentials proposed the layer's packing. For this record DFT relaxed all but the 44 held atoms of the slab's 130 (Mo₈₈C₁₂H₁₈O₁₂), in a periodic cell of 12.96 by 13.34 Å at 117° (1.54 nm²) that is 27.5 Å high. Those atoms and that height are the full layer's.", "dft": "Plane-wave PAW DFT, with a cutoff of 540 eV (around which the plane waves fade out), a 2×2 mesh of k-points shifted from Γ by 0.5 and 0.5 of a step, Gaussian smearing of 0.2 eV and a dipole correction. Each gas is one molecule in a box, at the same cutoff. Structures were converged on r²SCAN+rVV10's own forces, to 0.05 eV/Å, or at worst 0.1, unless a doubt says otherwise, by our optimiser, in which a learned potential only chooses the next point. Each energy is then a single point with a search for lower electronic states, magnetic ones included. The values in optB88-vdW and rev-vdW-DF2 are such single points on r²SCAN+rVV10's structures, and not those methods' own minima or saddles.", "search": "The structures were proposed by the potential PET-MAD (PET-MAD-S 1.6, learned from r²SCAN without spin), with D3(BJ) added. For binding, the whole precursor was dropped on the layer from up to 32 starts, and the lowest were briefly annealed with the layer. A reaction's own start counts as bound too, unless the potential's way in to it has a hump that would hinder it. A lower start behind such a hump is noted, or listed as a reaction if it binds by over 1.8 eV. Each search's energies count from the lowest, in DFT, of a few forms of the layer alone, among them any lower one that it had itself made. These reactions were searched, unless a note says otherwise: the sort that is fastest on the clean face and up to two others, at the roomiest places that the layer leaves, and the likeliest of a few sorts of attack on the inhibitor. For each, the precursor was lowered into the layer from up to 32 starts, held with its bonds half made, and annealed. The lowest structures were climbed to saddles, or scanned along those bonds. Where the top was low, the precursor was also drawn back out by stages, to look for a higher point on its way in. DFT then converged the best path's top and its products, but didn't follow the path between them. A saddle has a negative curvature in DFT along the reacting bonds, and may have soft unstable motions besides. Where none was reached, the top is a structure that springs held, without the springs' energy, which can lie above or below the true saddle. Where the way in has a top too, the values are for the one whose free energy at 500 K is estimated to be higher, and each rate takes whichever is higher by its own method and temperature. A second learned potential also annealed some of the best structures, and its structure is used where DFT found that clearly lower. A lower pose or path, or another reaction altogether, may exist.", "states": "All of these are r²SCAN+rVV10's, unless a key names another method. An atom's number is its place in the cell, and a bonded neighbour is any atom within about 1.3 times the sum of the covalent radii, which at a saddle can be a mere contact. Energies count from the surface before the step, with any arriving gas far away. Atoms' moments are Hirshfeld's. The dipole is the whole cell's, and is positive where its positive end is on top. The room above a site is the mean distance to the inhibitors' nearest heavy atom from points 1.5, 3 and 4.5 Å above it, each counted up to 6 Å. Positions are those of the precursor and the atoms that hold it, with the vacuum along +z.", "rates": "Rates are by transition-state theory, from each named method's energies on r²SCAN+rVV10's structures, with a value for each temperature. The spread is the range of the methods' logarithms. rev-vdW-DF2 and optB88-vdW are close kin, so their agreement shows little. Gases are ideal, with their translation, rigid rotation, symmetry number and spin. Estimated vibrations come from a rule of ours, which turns a gas's rigid motions into soft vibrations and is fitted to calculated ones, so their prefactors are only typical ones. On 919 calculated states, most of them outside that fit, it misses the free energy's thermal part by 12% on average (about 13-fold in a rate at 280 °C), and by far more with bulky ligands, so it's shifted to match a like calculated state where there is one. For a bulky precursor that is bonded or reacting on an insulator's layer, that shift instead comes from fits of ours to how tightly its structure is held, made on about 4,000 calculated states. With each face left out in turn, they miss those states' thermal part by 5% on average (about threefold in a rate at 250 °C). They're less sure in the most crowded states, and at a top that is no saddle. On a conductor's layer the same fits are used, and are less sure, since they were made on insulators. They're corrected there by half of their mean miss on the clean face, for that precursor or else for others. Every site is taken to cover 0.2 nm², to match the calculated one, to ignore its neighbours and to trap each molecule that strikes it while it's empty. Desorption follows from that by detailed balance. “At once” marks a constant over kT/h, about 10¹³ s⁻¹, where this theory fails and no spread is given. A reaction's rate is how fast an unreacted site is converted for good, if that were its only reaction. A product can fall back until its by-product leaves, or until a further step uses it up, which is assumed to take a second. Only the time that a site spends unreacted is counted, so a rate can exceed that step's. An H atom that splits off an arriving molecule on a metal is assumed not to return. The rate includes the wait for a molecule, so it can't exceed the collisions, and methods that all reach that limit may still differ on the barrier. Tunnelling, other conformers and a weakly bound molecule's free gliding are left out, so the spread isn't the whole error. These are single steps on an ideal face, and not rates of growth."}, "known_errors": ["This method's transition states missed our check against measurements: r²SCAN+rVV10 put 18 of 19, mostly of small molecules on silicon and metals, lower against the gas than experiments do, and was off by 0.38 eV on average (76% of their mean size, or 3.7 decades in a rate at 250 °C), and rev-vdW-DF2 by 0.30 eV (59%). A second check judged r²SCAN+rVV10's mean errors by pass marks that we fixed beforehand. Its measurements are mostly of small molecules, and its desorptions mostly of weakly bound ones, near 200 K. The 55 free-energy barriers to desorption from metals were 22% off, mostly too high, which passes, but is no better than guessing one value for all (rev-vdW-DF2 was 30% off, mostly too low, and misses). Without Au and Ag r²SCAN+rVV10's error is 32%, which would miss. The 31 on bare oxides and graphite were 18% off, which passes (rev-vdW-DF2 was 29% off, and misses). The 20 prefactors of desorption were 1.5 decades off, mostly too high, which only just passes, but is no better than guessing one value for all. The 16 free-energy barriers to a first reaction on metals were 26% off, mostly too low, which misses (rev-vdW-DF2 was 26% off, mostly too low, and misses). The 14 free-energy barriers to a layer's decomposition on metals were 51% off, mostly too high, which misses, and is no better than guessing one value for all (rev-vdW-DF2 was 50% off, and misses). The worst was four times too high, in a perfect layer that left its fragments no free site, and 3 more layers gave no value. The 10 chances that a precursor reacts at a collision were 4.2 decades off, too high in 8, which misses, and is no better than guessing one value for all (rev-vdW-DF2 was 4.0 decades off, too high in 8, and misses). About half of those references are our estimates from the dose that saturates a face, whereas the calculation is for its best site. The 12 chances that H₂ or CH₄ reacts at a collision with a metal were 1.6 decades off, too high in 12, which passes (rev-vdW-DF2 was 1.0 decades off, too high in 10, and passes). The 43 full layers' densities were 27% off, which misses. On metals the outcome was right for 42 of 43 molecules that react on heating, and 18 of 27 that leave whole, which misses. Another 5 of its slowest cases hadn't ended. No rate was checked for a precursor of Mo, Ru or Hf, on a native oxide, or for any precursor on a layer.", "The layer is one packing in a small periodic cell, on an ideal slab, and a missing molecule repeats in every cell. A real layer has a range of gaps, and boundaries and dirt, and can spread aside to make room. A co-reactant can also change it, as by hydrolysing a silane's remaining ligands. So these numbers don't say whether a real film grows. No barrier in a layer has been checked against a measurement.", "Forty cases on layers were searched again, from another seed and with twice the effort. In r²SCAN+rVV10, 76 bound states moved by 0.06 eV on average (5% of the binding), and three were lower by 0.2 to 0.9 eV. 126 reactions' tops moved by 0.15 eV (13% of their mean distance from the gas's level): 12 were lower by 0.2 to 1.3 eV, and 14 higher by 0.2 to 1.0. So the fastest rate at 250 °C moved over a hundredfold on 17 of 75 faces. Both searches share their potentials and their rules for sites, and can miss the same path.", "Outside the rates, energies are electronic ones, extrapolated to no smearing, with no zero-point, thermal or entropy terms and no spin–orbit coupling. They hold for this slab and coverage, and the slab's size wasn't varied for this case.", "These are calculated steps on ideal slabs, and no forecast of whether or where a film grows, even where the methods agree. A rule that we built on such steps called 22 of 50 published cases of selective deposition rightly (44%), where always saying “no selectivity” gets 25."], "on_the_full_layer": {"the_layer_alone": {"room_above_the_roomiest_site_Å": 2.6, "work_function_eV": 3.94, "dipole_e_Å": 0.75}, "binding": {"value": {"quantity": "adsorption energy of the whole precursor, which is negative where it binds", "eV": {"r²SCAN+rVV10": -3.22, "optB88-vdW": -2.74, "rev-vdW-DF2": -2.3}, "agreement": "The slab's 3 methods with dispersion agree on the sign, and span 0.92 eV, or 29% of r²SCAN+rVV10's value."}, "held_by": "bonding of its O to the face's Mo and bonding of its Mo to the face's Mo", "shortest_distances_Å": {"its O to the face's Mo": 2.03}, "height_of_its_Mo_above_the_undisturbed_layer's_highest_heavy_atom_Å": -0.1, "bader_charge_of_the_bound_molecule_e": -1.53}, "reactions": [{"sort": "scission of one of its C–H bonds", "equation": "MoO₂(acac)₂ → C₁₀H₁₃MoO₆* + H*, by C–H scission"}, {"sort": "scission of its Mo–O bond", "equation": "MoO₂(acac)₂ → MoO(acac)₂* + O*", "outcome": "DFT converged a saddle, which in the learned potential leads from the whole precursor to the products. On the way in between the inhibitors, the potential found no hump that lay above both its own top of the reaction and a level 1.1 eV under the gas.", "doubts": ["Some of these results are doubtful; see the notes after them."], "values": [{"quantity": "energy of the saddle, from the layer and the gas apart", "eV": {"r²SCAN+rVV10": -2.68, "optB88-vdW": -2.29, "rev-vdW-DF2": -1.8}, "agreement": "The slab's 3 methods with dispersion agree on the sign, and span 0.88 eV, or 33% of r²SCAN+rVV10's value."}, {"quantity": "barrier, from the bound precursor to the saddle", "eV": {"r²SCAN+rVV10": 0.54, "optB88-vdW": 0.46, "rev-vdW-DF2": 0.5}, "agreement": "The slab's 3 methods with dispersion span 0.08 eV, or 15% of r²SCAN+rVV10's value."}, {"quantity": "that top less the same reaction's on the clean face, each from its own reactants apart, in its own cell and at its own best site, which needn't be the same one", "eV": {"r²SCAN+rVV10": 3.66, "optB88-vdW": 3.37, "rev-vdW-DF2": 3.9}, "agreement": "The slab's 3 methods with dispersion agree on the sign, and span 0.53 eV, or 14% of r²SCAN+rVV10's value."}, {"quantity": "reaction energy with all the products on the surface, from the layer and the gas apart", "eV": {"r²SCAN+rVV10": -3.43, "optB88-vdW": -3.1, "rev-vdW-DF2": -2.62}, "agreement": "The slab's 3 methods with dispersion agree on the sign, and span 0.81 eV, or 24% of r²SCAN+rVV10's value."}], "states": [{"state": "the reaction's top", "energy_eV": -2.68, "lengths_Å": {"Mo131–O132": 2.65, "O132–Mo70": 2.04}, "height_of_its_Mo_above_the_undisturbed_layer's_highest_heavy_atom_Å": -0.2, "bonded_neighbours_Å": {"Mo70": "O132 2.04, O123 2.06, O116 2.09, 10 Mo at 2.68 to 3.18", "Mo131": "O150 2.03, O136 2.05, O154 2.09, O133 2.09, O140 2.10, O116 2.13, Mo67 3.06", "O132": "Mo75 2.04, Mo80 2.04, Mo70 2.04"}, "bader_charges_e": {"Mo70": 0.92, "Mo131": 2.3, "O132": -1.12}, "moments_muB": {"cell": 1.96, "Mo70": 0.0, "Mo131": 1.58, "O132": 0.01}, "work_function_eV": 3.2, "dipole_e_Å": 1.38}, {"state": "the products on the surface", "energy_eV": -3.43, "lengths_Å": {"Mo131–O132": 3.31, "O132–Mo70": 2.03}, "height_of_its_Mo_above_the_undisturbed_layer's_highest_heavy_atom_Å": -0.1, "bonded_neighbours_Å": {"Mo70": "O132 2.03, O123 2.07, O116 2.07, 10 Mo at 2.69 to 3.19", "Mo131": "O150 2.02, O154 2.03, O136 2.06, O133 2.11, O140 2.11, O98 2.16, O116 2.25, Mo67 3.00", "O132": "Mo80 1.99, Mo70 2.03, Mo75 2.04"}, "bader_charges_e": {"Mo70": 0.96, "Mo131": 2.31, "O132": -1.1}, "moments_muB": {"cell": 1.96, "Mo70": 0.0, "Mo131": 1.54, "O132": 0.0}, "work_function_eV": 3.07, "dipole_e_Å": 1.49}], "positions_Å": {"the reaction's top": "Mo67 6.23 6.61 12.69; Mo70 3.46 5.93 12.71; Mo75 5.73 3.78 12.65; Mo80 3.07 3.22 12.60; Mo84 8.42 4.30 12.75; O116 4.67 6.95 14.08; Mo131 5.64 5.78 15.57; O132 4.19 4.40 13.84; O133 6.72 4.96 13.98; C134 8.92 6.70 18.29; C135 8.11 5.84 17.38; O136 7.11 6.42 16.85; C137 8.41 4.49 17.23; C138 7.47 3.59 16.73; C139 7.76 2.13 16.76; O140 6.31 3.94 16.31; H141 9.87 6.24 18.56; H142 9.09 7.68 17.85; H143 8.34 6.87 19.21; H144 9.33 4.11 17.64; H145 7.07 1.63 17.45; H146 8.78 1.93 17.06; H147 7.59 1.70 15.77; C148 1.72 4.53 16.73; C149 2.88 5.47 16.76; O150 4.00 4.94 16.41; C151 2.72 6.80 17.13; C152 3.78 7.70 17.12; C153 3.66 9.09 17.66; O154 4.93 7.42 16.66; H155 0.93 4.84 17.41; H156 2.05 3.52 16.94; H157 1.32 4.55 15.71; H158 1.75 7.13 17.48; H159 2.68 9.29 18.08; H160 3.87 9.80 16.86; H161 4.43 9.23 18.42"}, "notes_on_the_results": {"doubts": ["Bonds that the equation doesn't show have changed in the products on the surface (C104–C125 formed), and its energy includes that."]}}, {"sort": "an attack at the O that anchors the inhibitor, with a ligand going to the face's Mo", "equation": "[O]* + MoO₂(acac)₂ → acac* + [O]MoO₂(acac)", "outcome": "Its products lie above any top that was found, so it rises to them.", "doubts": ["What leaves is a radical, with one unpaired electron."], "values": [{"quantity": "reaction energy with its last product in the gas, from the layer and the gas apart", "eV": {"r²SCAN+rVV10": 2.74, "optB88-vdW": 2.64, "rev-vdW-DF2": 2.83}, "agreement": "The slab's 3 methods with dispersion agree on the sign, and span 0.19 eV, or 7% of r²SCAN+rVV10's value."}], "states": [{"state": "the surface without what leaves", "energy_eV": 2.74, "lengths_Å": {"O136–Mo70": 2.14}, "bonded_neighbours_Å": {"Mo70": "O123 2.06, O136 2.14, 10 Mo at 2.62 to 3.16", "O136": "C135 1.30, Mo70 2.14, Mo67 2.19", "O140": "C138 1.31, Mo75 2.21, Mo84 2.24"}, "bader_charges_e": {"Mo70": 0.55, "O136": -1.26, "O140": -1.26}, "work_function_eV": 3.42, "dipole_e_Å": 1.19}], "notes_on_the_results": {"doubts": ["In the learned potential its products didn't keep the equation's bonds while they lay together on the surface, so only their energy apart is given."]}}], "rates": {"celsius": [150, 250, 350], "gas_pressure_Pa": 10, "log10_collisions_with_a_site_per_second": [4.2, 4.1, 4.1], "the_whole_molecule": {"vibrations": "estimated", "entropy_of_adsorption_J_per_mol_K_at_250_C_and_1_bar": -252, "desorption": {"log10_prefactor_per_second_at_250_C": 21.0, "arrhenius_activation_energy_eV_at_250_C": {"r²SCAN+rVV10": 3.18, "rev-vdW-DF2": 2.26, "optB88-vdW": 2.7}, "log10_rate_constant_per_second": {"r²SCAN+rVV10": [-16.8, -9.6, -4.7], "rev-vdW-DF2": [-5.9, -0.7, 2.7], "optB88-vdW": [-11.2, -5.0, -0.8], "spread": [10.9, 8.9, 7.4]}}, "log10_share_of_sites_taken_if_it_did_not_react": {"r²SCAN+rVV10": [0.0, 0.0, 0.0], "rev-vdW-DF2": [0.0, 0.0, 0.0], "optB88-vdW": [0.0, 0.0, 0.0], "spread": [0.0, 0.0, 0.0]}}, "reactions": [{"equation": "MoO₂(acac)₂ → C₁₀H₁₃MoO₆* + H*, by C–H scission"}, {"equation": "MoO₂(acac)₂ → MoO(acac)₂* + O*", "note": "By r²SCAN+rVV10 at 150 °C its product mostly falls back, so its rate rests on the assumed further step, and would be higher if that is quicker.", "vibrations": "estimated", "over_its_transition_state_from_the_bound_molecule": {"log10_prefactor_per_second_at_250_C": 11.4, "arrhenius_activation_energy_eV_at_250_C": {"r²SCAN+rVV10": 0.53, "rev-vdW-DF2": 0.5, "optB88-vdW": 0.45}, "log10_rate_constant_per_second": {"r²SCAN+rVV10": [5.0, 6.2, 7.1], "rev-vdW-DF2": [5.5, 6.6, 7.4], "optB88-vdW": [6.0, 7.0, 7.7], "spread": [1.0, 0.8, 0.6]}}, "log10_reverse_rate_constant_per_second": {"r²SCAN+rVV10": [3.7, 5.4, 6.5], "rev-vdW-DF2": [2.9, 4.7, 6.0], "optB88-vdW": [3.0, 4.8, 6.0], "spread": [0.8, 0.7, 0.5]}, "log10_rate_of_first_reaching_its_product_per_site_per_second": {"r²SCAN+rVV10": [4.1, 4.1, 4.1], "rev-vdW-DF2": [4.1, 4.1, 4.1], "optB88-vdW": [4.1, 4.1, 4.1], "spread": [0.0, 0.0, 0.0]}, "log10_rate_per_site_per_second_if_it_were_the_only_reaction": {"r²SCAN+rVV10": [1.3, 0.9, 0.5], "rev-vdW-DF2": [2.5, 1.9, 1.4], "optB88-vdW": [3.0, 2.2, 1.7], "spread": [1.7, 1.3, 1.2]}}, {"equation": "[O]* + MoO₂(acac)₂ → acac* + [O]MoO₂(acac), where the inhibitor's group is in square brackets", "note": "Its energy rises all the way to its products, with no transition state.", "vibrations": "estimated", "log10_rate_per_site_per_second_if_it_were_the_only_reaction": {"r²SCAN+rVV10": [-50.6, -37.1, -28.0], "rev-vdW-DF2": [-40.7, -29.1, -21.3], "optB88-vdW": [-43.7, -31.6, -23.3], "spread": [9.9, 8.0, 6.7]}}]}}, "on_the_layer_with_one_molecule_missing": {"the_layer_alone": {"room_above_the_roomiest_site_Å": 2.7, "work_function_eV": 4.01, "dipole_e_Å": 0.69}, "binding": {"value": {"quantity": "adsorption energy of the whole precursor, which is negative where it binds", "eV": {"r²SCAN+rVV10": -3.76, "optB88-vdW": -3.2, "rev-vdW-DF2": -2.89}, "agreement": "The slab's 3 methods with dispersion agree on the sign, and span 0.87 eV, or 23% of r²SCAN+rVV10's value."}, "held_by": "bonding of its O to the face's Mo, bonding of its Mo to the face's Mo and bonding of its Mo to an inhibitor's O", "shortest_distances_Å": {"its O to the face's Mo": 2.05}, "height_of_its_Mo_above_the_undisturbed_layer's_highest_heavy_atom_Å": -0.3, "bader_charge_of_the_bound_molecule_e": -1.1}, "reactions": [{"sort": "scission of one of its C–H bonds", "equation": "MoO₂(acac)₂ → C₁₀H₁₃MoO₆* + H*, by C–H scission"}], "not_searched": ["No further reaction was searched, since in the learned potential the precursor reacts freely with the face itself."], "note_on_the_rates": "The bound precursor hardly leaves at these temperatures, so its metal is taken up however slowly it then reacts.", "rates": {"celsius": [150, 250, 350], "gas_pressure_Pa": 10, "log10_collisions_with_a_site_per_second": [4.2, 4.1, 4.1], "the_whole_molecule": {"vibrations": "estimated", "entropy_of_adsorption_J_per_mol_K_at_250_C_and_1_bar": -259, "desorption": {"log10_prefactor_per_second_at_250_C": 21.4, "arrhenius_activation_energy_eV_at_250_C": {"r²SCAN+rVV10": 3.72, "rev-vdW-DF2": 2.84, "optB88-vdW": 3.16}, "log10_rate_constant_per_second": {"r²SCAN+rVV10": [-22.9, -14.4, -8.7], "rev-vdW-DF2": [-12.5, -6.0, -1.6], "optB88-vdW": [-16.3, -9.1, -4.2], "spread": [10.4, 8.4, 7.1]}}, "log10_share_of_sites_taken_if_it_did_not_react": {"r²SCAN+rVV10": [0.0, 0.0, 0.0], "rev-vdW-DF2": [0.0, 0.0, 0.0], "optB88-vdW": [0.0, 0.0, 0.0], "spread": [0.0, 0.0, 0.0]}}, "reactions": [{"equation": "MoO₂(acac)₂ → C₁₀H₁₃MoO₆* + H*, by C–H scission"}]}}, "run_times": ["annealing of the layer with the learned potential PET-MAD and D3(BJ), 2 runs (123 to 130 atoms): 388 to 445 s each on 16 vCPUs (AMD EPYC).", "search for the precursor's poses on the layer with the learned potential PET-MAD and D3(BJ), 2 runs (154 to 161 atoms): 831 to 1,072 s each on 16 vCPUs (AMD EPYC, Intel Xeon).", "search for the precursor's reaction in the layer with the learned potential PET-MAD and D3(BJ), 4 runs (154 to 161 atoms): 3,390 to 3,620 s each on 16 vCPUs (AMD EPYC).", "r²SCAN+rVV10 relaxation of a molecule in the DFT code, with the learned potential PET-MAD choosing the steps, 2 runs (18 to 31 atoms): 45 to 500 s each on 16 vCPUs (AMD EPYC, Intel Xeon).", "r²SCAN+rVV10 single point of a molecule in the DFT code, with a search for lower electronic states, 2 runs (18 to 31 atoms): 78 to 126 s each on 16 vCPUs (AMD EPYC, Intel Xeon).", "r²SCAN+rVV10 relaxation, with the learned potential PET-MAD choosing the steps, 17 runs (123 to 161 atoms): 78 to 2,969 s each on 16 vCPUs (AMD EPYC, Intel Xeon).", "anneals by molecular dynamics, and relaxations with a learned potential, and not DFT, 9 runs (154 to 161 atoms): 117 to 256 s each on one shared H100.", "r²SCAN+rVV10 single point, with a search for lower electronic states, 14 runs (123 to 161 atoms): 1,500 to 5,853 s each on 16 vCPUs (AMD EPYC, Intel Xeon).", "r²SCAN+rVV10 relaxation, with the learned potential PET-MAD choosing the steps, 6 runs (154 to 161 atoms): 779 to 2,165 s each on 32 vCPUs (AMD EPYC, Intel Xeon).", "r²SCAN+rVV10 single point, with a search for lower electronic states, 10 runs (154 to 161 atoms): 312 to 1,236 s each on 32 vCPUs (AMD EPYC, Intel Xeon).", "r²SCAN+rVV10 search for a saddle in the DFT code, with the learned potential PET-MAD choosing the steps, 4 runs (154 to 161 atoms): 553 to 813 s each on 16 vCPUs (AMD EPYC, Intel Xeon).", "r²SCAN+rVV10 search for a saddle in the DFT code, with the learned potential PET-MAD choosing the steps, 3 runs (154 to 161 atoms): 804 to 1,217 s each on 32 vCPUs (AMD EPYC).", "r²SCAN+rVV10 held relaxation, with the learned potential PET-MAD choosing the steps, 2 runs (161 atoms): 764 to 894 s each on 16 vCPUs (Intel Xeon).", "r²SCAN+rVV10 held relaxation, with the learned potential PET-MAD choosing the steps (161 atoms): 1,407 s on 32 vCPUs (Intel Xeon).", "rev-vdW-DF2 single point, with a search for lower electronic states, 4 runs (123 to 161 atoms): 760 to 1,328 s each on 16 vCPUs (AMD EPYC, Intel Xeon).", "optB88-vdW single point, with a search for lower electronic states, 4 runs (123 to 161 atoms): 791 to 1,198 s each on 16 vCPUs (AMD EPYC, Intel Xeon).", "rev-vdW-DF2 single point of a molecule in the DFT code, with a search for lower electronic states, 2 runs (18 to 31 atoms): 27 to 42 s each on 16 vCPUs (AMD EPYC, Intel Xeon).", "optB88-vdW single point of a molecule in the DFT code, with a search for lower electronic states, 2 runs (18 to 31 atoms): 25 to 63 s each on 16 vCPUs (AMD EPYC).", "rev-vdW-DF2 single point, with a search for lower electronic states, 8 runs (154 to 161 atoms): 344 to 1,012 s each on 32 vCPUs (AMD EPYC, Intel Xeon).", "optB88-vdW single point, with a search for lower electronic states, 8 runs (154 to 161 atoms): 261 to 784 s each on 32 vCPUs (AMD EPYC, Intel Xeon)."]}